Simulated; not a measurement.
{"formula": "K3Na2InBr6", "space_group": "C2/m", "property": "band gap", "method": {"name": "HSE06, without phonons or spin–orbit coupling, but for the values that name the coupling", "program": "dft", "known_error": "In our tests on 31 oxides and halides of Zn, Cd, Ga, In, Ge, Sn or Sb, HSE06's gap was nearly always narrower than the measured one, by 0.55 eV on average."}, "notes": ["Coordinates of k are in the reciprocal axes of the conventional cell."], "structure": {"cell": {"a": 19.425, "b": 4.475, "c": 9.029, "beta": 102.24}, "sites": [["K", "2a", 0, 0, 0], ["K", "4i", 0.3385, 0, 0.6634], ["Na", "4i", 0.3285, 0, 0.1573], ["In", "2c", 0, 0, 0.5], ["Br", "4i", 0.1702, 0, 0.6088], ["Br", "4i", 0.1716, 0, 0.0739], ["Br", "4i", 0.4881, 0, 0.2396]], "relaxed_in": "r²SCAN+rVV10", "starting_structure": "a calculated one from the Alexandria database"}, "values": {"band_gap_eV": 3.81, "gap_type": "indirect, but nearly direct", "valence_top_at": "zone-boundary point k = (0, 0, 0.5)", "conduction_bottom_at": "zone-boundary point k = (1, 0, −0.5)", "least_direct_gap_eV": 3.82, "least_direct_gap_at": "zone-boundary point k = (1, 0, −0.5)", "band_gap_with_spin_orbit_eV": 3.78}, "ground_state": {"method": "r²SCAN+rVV10", "program": "dft", "energy_above_hull_meV_per_atom": 33, "band_gap_eV": 3.3, "magnetic_order": "none"}, "notes_on_the_results": {"notes": ["The gap with spin–orbit coupling is HSE06's, less the 0.03 eV that the coupling takes from the gap in r²SCAN on this structure."]}, "run_times": {"this_property": ["HSE06 single point with band energies (12 atoms, 15 k-points, bands at 6 k-points): 22 s on 16 vCPUs (Intel Xeon).", "r²SCAN single point, 2 runs (12 atoms): 8 s (24 k-points) and 23 s (108 k-points) on 4 vCPUs (Intel Xeon).", "r²SCAN single point with band energies (12 atoms, 24 k-points, bands at 79 k-points): 6 s on 16 vCPUs (AMD EPYC).", "r²SCAN single point with band energies (12 atoms, 24 k-points, bands at 21 k-points): 8 s on 4 vCPUs (Intel Xeon).", "r²SCAN+SOC single point with band energies (12 atoms, 24 k-points, with a search for the band edges over many further k-points): 12 s on 16 vCPUs (Intel Xeon).", "Together these used 13 vCPU-minutes.", "Of these, the runs added for a study of the band edges with spin–orbit coupling (methods run: r²SCAN, r²SCAN+SOC) used 7.4 vCPU-minutes.", "A calculation may also rest on runs that weren't added for it."]}}